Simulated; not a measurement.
{"formula": "Na3Np2NbN6", "space_group": "P-1", "property": "Mössbauer parameters", "of": {"nucleus": "237Np"}, "method": {"name": "r²SCAN", "program": "dft", "known_error": "In our tests its isomer shifts missed 6 measured ones by 6 mm/s on average, of a range of 92."}, "notes": ["The parameters are for atoms at rest. They are calculated with harder PAW data than usual. Velocities are for the γ ray of 59.54 keV. The coupling is eQVzz, for the ground level's tabulated quadrupole moment Q of +3886 mb (Stone, IAEA, INDC(NDS)-0833, 2021). A site's number counts its element's sites in the structure's order.", "The isomer shift is against NpAl₂, from the density at the nucleus by a straight line that is fitted to the measured shifts of 6 sites. So few sites, of which only one is in a metal, make the known error itself unsure. The one of Np(VI) was missed by 16 mm/s when it was left out of the fit. We haven't compared this nucleus's calculated couplings with measured ones.", "Spin–orbit coupling is left out, which can move the gradients at and beside Np. In our tests it moved some heavy elements' by next to nothing, and Bi's in Bi₂Se₃ by over half.", "The gradients are those of the magnetic state, whose order, uneven filling of the orbitals or slight distortion can give a site a gradient or an asymmetry that the structure's symmetry forbids.", "The remaining notes are on the crystal's structure and ground state.", "A partly filled 5f shell has several states in r²SCAN, and a calculation can end in one that is up to 0.1 eV per atom above the lowest, with another gap and another ranking of the magnetic orders. An order of the 5f electrons can distort a crystal far more here than it really does: in our tests it strained a cubic one by 3.5%.", "The ground state's moments on neptunium are the spins alone, without the orbital moments that spin–orbit coupling brings. The real moments on neptunium, and their order, may be quite different, or they may vanish.", "r²SCAN puts the filled 5f levels of neptunium too high and the empty ones too low, so the real gap may be much wider than r²SCAN's.", "With spin–orbit coupling a gap in r²SCAN is usually too narrow, so it needn't be nearer the real one than the gap without.", "r²SCAN can choose the wrong magnetic order, or give one to a crystal that really has none."], "caution": "The crystal's structure or ground state is in some doubt; see the notes after the results.", "structure": {"cell": {"a": 5.848, "b": 6.82, "c": 9.009, "alpha": 77.61, "beta": 78.4, "gamma": 72.49}, "sites": [["Na", "2i", 0.2402, 0.4214, 0.078], ["Na", "2i", 0.2498, 0.7432, 0.7543], ["Na", "2i", 0.2558, 0.0849, 0.4143], ["Np", "2i", 0.2468, 0.5854, 0.4152], ["Np", "2i", 0.2539, 0.9198, 0.0811], ["Nb", "2i", 0.2533, 0.2398, 0.739], ["N", "2i", 0.0029, 0.1202, 0.6848], ["N", "2i", 0.0251, 0.5282, 0.6587], ["N", "2i", 0.0318, 0.2019, 0.9826], ["N", "2i", 0.47, 0.2788, 0.5324], ["N", "2i", 0.479, 0.6381, 0.1783], ["N", "2i", 0.4789, 0.9545, 0.85]], "relaxed_in": "r²SCAN", "starting_structure": "a calculated one from the Alexandria database"}, "values": {"sites": {"Np1": {"isomer_shift_mm_per_s": -22, "quadrupole_coupling_mm_per_s": null}, "Np2": {"isomer_shift_mm_per_s": -39, "quadrupole_coupling_mm_per_s": null}}, "mean_isomer_shift_mm_per_s": -31}, "ground_state": {"method": "r²SCAN", "program": "dft", "energy_above_hull_meV_per_atom": 9, "magnetic_order": "antiferromagnetic"}, "notes_on_the_results": {"notes": ["At Np1 the calculation gives a quadrupole coupling eQVzz of +134.72 mm/s, from Vzz = +68.9 at 62° to its shortest bond (to N) and η = 0.18, with Vzz in 10²¹ V/m².", "At Np2 the calculation gives a quadrupole coupling eQVzz of +122.22 mm/s, from Vzz = +62.5 at 50° to its shortest bond (to N) and η = 0.26, with Vzz in 10²¹ V/m².", "No quadrupole coupling is given as a value, since the f shell may be partly filled, and this calculation can't be relied on for which of its orbitals are filled.", "No hyperfine field is given, since at Np it usually comes mostly from the 5f electrons' orbital moment, which needs spin–orbit coupling.", "The remaining notes are on the crystal's structure and ground state.", "The crystal's relaxation began in space group C2/m with 12 atoms in the primitive cell, and didn't keep that symmetry.", "Against the structure on which the magnetic orders were first compared, the lowest one's relaxation strains the crystal by up to 1.8% and shifts atoms by up to 0.13 Å.", "The ground state's band edges weren't searched for again with spin–orbit coupling, so its gap with that may be too wide."]}, "run_times": {"this_property": ["r²SCAN single point with electric field gradients (48 atoms, 192 k-points, spin-polarised, 800 eV cutoff): 3.2 h on 32 vCPUs (Intel Xeon)."]}}